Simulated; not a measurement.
{"formula": "Sr2AlTe4", "space_group": "P2_1/m", "property": "plasma frequency and Fermi velocity", "method": {"name": "r²SCAN+rVV10", "program": "The DFT code and BoltzTraP2 26.3.1", "known_error": "In our tests on 28 metals, its plasma frequencies missed the measured ones by 13% in the median and were mostly too high, most of all in the magnets Fe and FeSn, at 1.7 and 2.6 times the measured."}, "notes": ["BoltzTraP2 interpolated the bands from 342 irreducible k-points. The sums over the Fermi surface are at 300 K, without spin–orbit coupling. The plasma frequency is Drude's, unscreened. All electrons are taken to have one mean free path λ, which isn't calculated. Correlations that make electrons heavier are left out."], "caution": "Some of these results are doubtful; see the notes after them.", "values": {"plasma_frequency_eV": 3.23, "rms_fermi_velocity_1e5_m_per_s": 14.6, "resistivity_times_mean_free_path_1e-16_ohm_m2": 68.3, "lowest_plasma_frequency_eV": 0.06, "highest_plasma_frequency_eV": 5.59, "resistivity_times_mean_free_path_along_best_axis_1e-16_ohm_m2": 22.8, "resistivity_times_mean_free_path_along_worst_axis_1e-16_ohm_m2": null}, "structure": {"cell": {"a": 7.944, "b": 6.603, "c": 9.298, "beta": 107.1}, "sites": [["Sr", "2e", 0.2338, 0.25, 0.4349], ["Sr", "2e", 0.2471, 0.25, 0.9356], ["Al", "2e", 0.7607, 0.25, 0.8147], ["Te", "2e", 0.9155, 0.25, 0.0982], ["Te", "2e", 0.9199, 0.25, 0.611], ["Te", "4f", 0.4942, 0.5081, 0.7444]], "relaxed_in": "r²SCAN+rVV10", "starting_structure": "a calculated one from the Alexandria database"}, "ground_state": {"method": "r²SCAN+rVV10", "program": "dft", "energy_above_hull_meV_per_atom": 58, "magnetic_order": "none"}, "notes_on_the_results": {"notes": ["The plasma frequency is 5.59 eV along b, 0.08 at 17° from [101] and 0.06 at 8° from [10−1], with a root mean square of 3.23. On their own k-mesh, these sums have 0.063 states per eV and atom at the Fermi level.", "The resistivity times λ is 22.8 × 10⁻¹⁶ Ω m² along b and over 100000 across that direction, with a harmonic mean of 68.3. A product of over 999 isn't given as a value, since it is only rough, and the k-mesh's noise can make it far too low.", "A plasma frequency under 0.2 eV may be mostly the k-mesh's noise.", "Its free electrons move almost only along one direction. Such a metal often opens a gap by a Peierls distortion, which needs a larger cell or less symmetry than the relaxation allows."]}, "run_times": {"this_property": ["r²SCAN+rVV10 single point with band energies, 5 runs (14 atoms, 100 k-points): from 26 s (bands at 48 k-points) to 62 s (bands at 342 k-points) on 16 vCPUs (Intel Xeon), summing to 3.6 min.", "BoltzTraP2, band interpolation and Boltzmann transport, 3 runs (14 atoms, 3 bands): from 3 s (48 irreducible k-points) to 3 s (342 irreducible k-points) on 4 vCPUs (AMD EPYC), summing to 9 s.", "Together these used 58 vCPU-minutes."]}}